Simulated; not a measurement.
{"formula": "Sr5Zn2Bi", "space_group": "I4/mcm", "property": "relaxed structure and formation energy", "method": {"name": "r²SCAN", "program": "dft", "known_error": "On alloys and other crystals with few anions or none in our tests, it missed measured formation enthalpies by 0.05 eV per atom and volumes by 1.5% on average. Its competing phases and elements may have used any of our builds. Put on one zero, their energies agreed within 0.13 meV per atom in nine of ten, but about one magnetic run in fifty ended in another state."}, "notes": ["A learned potential took the relaxation's first steps, and DFT finished it. No distortion of lower symmetry was looked for, except any that an order of spins or orbitals brings, so the crystal may be unstable against one.", "The hull is built from a list of measured and predicted phases of these elements, in the same method. Most of those were relaxed by a learned potential and then loosely by DFT, which in a few left the potential's cell as it was.", "Without spin–orbit coupling, which lowers free atoms of Tl, Pb, Bi and Po, the cohesive energy is too high.", "The states at the Fermi level are averaged over about 0.1 eV.", "A label such as Sr1 counts that element's sites, in the structure's order.", "The formation energy is relative to fcc Sr (ferromagnetic in r²SCAN, unlike the real metal; the moments lower that metal by about 8 meV per Sr atom), hcp Zn and rhombohedral Bi.", "Our list of phases has no other structure of this formula, so none was compared.", "r²SCAN can give a metal moments that are too large, or that the real one lacks, and can choose the wrong order."], "caution": "Some of these results are doubtful; see the notes after them.", "structure": {"cell": {"a": 8.464, "c": 16.22}, "sites": [["Sr", "4c", 0, 0, 0], ["Sr", "16l", 0.1715, 0.6715, 0.1434], ["Zn", "8h", 0.3919, 0.8919, 0], ["Bi", "4a", 0, 0, 0.25]], "relaxed_in": "r²SCAN", "before_relaxation": {"source": "a calculated one from the Alexandria database", "space_group": "I4/mcm", "cell": {"a": 8.668, "c": 15.747}, "sites": [["Sr", "4c", 0, 0, 0], ["Sr", "16l", 0.1715, 0.6715, 0.1416], ["Zn", "8h", 0.3908, 0.8908, 0], ["Bi", "4a", 0, 0, 0.25]]}}, "values": {"formation_energy_eV_per_atom": -0.438, "energy_above_hull_meV_per_atom": null, "cohesive_energy_eV_per_atom": 2.21, "band_gap_eV": 0.0, "states_at_fermi_level_per_eV_per_atom": 0.71, "unenhanced_sommerfeld_coefficient_mJ_per_K2_per_mol_of_atoms": 1.68, "density_g_per_cm3": 4.45, "volume_Å3_per_atom": 36.31, "magnetic_order": "ferromagnetic", "kind_of_order_is_decided_in_this_method": false, "net_moment_μB_per_formula_unit": 1.85, "formation_energy_with_spin_orbit_eV_per_atom": -0.429, "band_gap_with_spin_orbit_eV": 0.0, "states_at_fermi_level_with_spin_orbit_per_eV_per_atom": 0.69, "dimensions_of_bonding": 3, "is_polar": false, "nearest_neighbours_Å": {"Zn–Zn": 2.59, "Sr–Zn": 3.36, "Sr–Bi": 3.58}, "neighbours": {"Sr1": "4 Zn at 3.44 Å, 8 Sr at 3.91 Å and 2 Bi at 4.05 Å", "Sr2": "3 Zn (2 at 3.36 and 1 at 3.52 Å), 2 Bi at 3.58 Å and 4 Sr (2 at 3.91, 1 at 3.94 and 1 at 4.10 Å)", "Zn": "1 Zn at 2.59 Å and 8 Sr (4 at 3.36, 2 at 3.44 and 2 at 3.52 Å)", "Bi": "10 Sr (8 at 3.58 and 2 at 4.05 Å)"}, "lowest_mixture_of_other_formulas": null, "energy_above_that_mixture_meV_per_atom": null}, "notes_on_the_results": {"notes": ["The values with spin–orbit coupling rest on a further run, with no atom moved and the spins started along c. All the others leave it out. The coupling's change in the states at the Fermi level is only rough, above all near a band's edge, since its tetrahedra aren't corrected for the bands' curvature.", "The relaxed crystal is itself among the listed phases, one from Alexandria.", "The magnetic order is undecided, since the lowest states are too close to rank with confidence."]}, "run_times": {"relaxation_and_ground_state": ["The learned potential PET-MAD, first guess at the structure, which DFT may not use (16 atoms): 12 s on 4 vCPUs (AMD EPYC).", "r²SCAN single point, 2 runs (16 atoms): 12 s (75 k-points, light settings) and 19 s (16 k-points, spin-polarised) on 4 vCPUs (AMD EPYC).", "r²SCAN single point, 7 runs (16 atoms, 75 k-points, spin-polarised, light settings): 9 to 44 s each on 16 vCPUs (AMD EPYC), summing to 2.7 min.", "r²SCAN relaxation, 6 runs (16 atoms): from 14 s (75 k-points, 7 steps) to 25 s (75 k-points, spin-polarised, 5 steps) on 16 vCPUs (AMD EPYC), summing to 2.0 min.", "r²SCAN single point with band energies (16 atoms, 147 k-points, bands at 61 k-points, spin-polarised): 37 s on 16 vCPUs (AMD EPYC).", "r²SCAN single point with density of states (16 atoms, 32 k-points, 256-point k-mesh for the density of states, spin-polarised): 20 s on 16 vCPUs (AMD EPYC).", "r²SCAN+SOC single point with density of states (16 atoms, 32 k-points, 256-point k-mesh for the density of states): 87 s on 16 vCPUs (AMD EPYC).", "Together these used 2.0 vCPU-hours."]}}